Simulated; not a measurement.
{"formula": "CoGa2S4", "space_group": "I-4", "property": "surface energy and band edges", "of": {"face": "(1 1 0)", "terminations": ["half a plane of GaS2, with CoGaS2 at 1.86 Å beneath it as cut", "half a plane of GaS2, with CoGaS2 at 1.87 Å beneath it as cut"]}, "method": {"name": "r²SCAN on a slab", "program": "dft"}, "notes": ["Those differ slightly, which adds to the error of any difference between the runs, and can by itself fail a check.", "The cut leaves half of one plane on each side, and a face that ends in a whole plane can have very different values.", "The cut breaks 5.2 Ga–S (2.28 to 2.29 Å) and 2.6 Co–S (2.29 Å) bonds per nm², for the two new faces together.", "The slab's two sides differ, so its energy and stress are their means, and any pair of numbers is in the order of the terminations.", "The slab is bare and stoichiometric. A learned potential (PET-OMat) chose its cut.", "The remaining notes are on the crystal's structure and ground state.", "r²SCAN can choose the wrong magnetic order, or give one to a crystal that really has none."], "caution": "Some of these results are doubtful; see the notes after them.", "values": {"mean_surface_energy_J_per_m2": null, "ionisation_energy_eV": null, "electron_affinity_eV": null}, "structure": {"cell": {"a": 5.275, "c": 10.401}, "sites": [["Co", "2a", 0, 0, 0], ["Ga", "2b", 0, 0, 0.5], ["Ga", "2c", 0, 0.5, 0.25], ["S", "8g", 0.2452, 0.2546, 0.872]], "relaxed_in": "r²SCAN", "starting_structure": "a calculated one from the Materials Project", "slab": {"atoms": 70, "thickness_A": 18.6, "surface_cell": {"a": 6.4, "b": 12.34, "gamma": 79.3}}}, "ground_state": {"method": "r²SCAN", "program": "dft", "energy_above_hull_meV_per_atom": 0, "magnetic_order": "antiferromagnetic"}, "notes_on_the_results": {"notes": ["As cut, the slab has an electric field inside, from a polar cut or from charge that passes between its sides, and it wasn't relaxed. Another termination of this face needn't have one. Such a field tilts a slab's levels, and makes its energy depend on its thickness. So its figures are unreliable, and none is given as a value.", "The remaining notes are on the crystal's structure and ground state.", "Without a U, the gap in r²SCAN of a compound with moments on an open d shell can be several times too narrow."], "on_the_method": {"known_error": "None applies, since it gives no value."}}, "run_times": {"this_property": ["The learned potential PET-OMat, first guess at the structure, which DFT may not use (14 atoms): 11 s on 4 vCPUs (Intel Xeon).", "The learned potential PET-OMat, screening and relaxations of candidate slabs, 6 runs: from 61 s (at most 96 atoms, 1 face) to 5.5 min (at most 96 atoms, 13 faces) on 16 vCPUs, summing to 12 min.", "r²SCAN single point, 21 runs (spin-polarised): from 10 s (14 atoms, 56 k-points) to 11 min (42 atoms, 66 k-points, cell with vacuum) on 16 vCPUs (AMD EPYC), summing to 48 min.", "r²SCAN single point, 4 runs (spin-polarised, cell with vacuum): from 3.2 min (84 atoms, 36 k-points) to 7.8 min (70 atoms, 45 k-points) on 32 vCPUs (AMD EPYC), summing to 20 min.", "r²SCAN single point (28 atoms, 468 k-points, spin-polarised): 34 min on 16 vCPUs (AMD EPYC).", "r²SCAN relaxation in a fixed cell, 2 runs (spin-polarised, cell with vacuum): 2.2 min (56 atoms, 4 k-points, 12 steps) and 5.8 min (84 atoms, 9 k-points, 5 steps) on 16 vCPUs (AMD EPYC).", "r²SCAN single point with band energies (84 atoms, 9 k-points, bands at 14 k-points, spin-polarised, cell with vacuum): 6.7 min on 16 vCPUs (AMD EPYC).", "r²SCAN single point with band energies (14 atoms, 32 k-points, bands at 1 k-point, spin-polarised): 22 s on 4 vCPUs (AMD EPYC).", "HSE06 single point with band energies (14 atoms, 32 k-points, bands at 7 k-points, spin-polarised): 3.1 min on 16 vCPUs (Intel Xeon).", "HSE06 single point (56 atoms, 4 k-points, spin-polarised, cell with vacuum): 1.9 h on 32 vCPUs (AMD EPYC).", "Together these used 100 vCPU-hours.", "These runs were for 7 cuts of its faces together."]}}